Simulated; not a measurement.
{"formula": "Ag4Au3Ga2", "space_group": "C2/m", "property": "orbital make-up of the electronic states", "method": {"name": "r²SCAN, with Löwdin's projections of the states", "program": "our DFT code", "known_error": "In our tests on 61 crystals, our DFT code and VASP agreed within 0.05 eV on a centre and 1 point on a share nine times in ten, but another choice of orbitals often changes a share by 10 to 60% of itself, and typically moves a centre by 0.1 eV, or by 0.3 for an early metal's d and 0.7 for a metal's p."}, "notes": ["Our DFT code projects the states on free atoms' orbitals, made orthogonal by Löwdin's method, and our own script averages over energy, so counts and shares are approximate.", "A shell's centre is the mean energy of the middle 80% of its filled states, over all its element's atoms, and its marks are the means around their 10% and 90% points. Its count includes its share of the bonds, so a formally empty shell has one too.", "Energies are from the Fermi level, and states are counted down to −12 eV, or −17 for Ga 4s and Ga 4p. A shell may have gaps between its marks, so its centre is a mean and needn't be a level. Weight in a distant band can pull a mark far out, and the centre too.", "Densities of states are of both spins, and are converged to about 5%, except beside narrow peaks and in dips. Those at the Fermi level are averaged over about 0.1 eV, so beside a steep edge they take in its tail.", "The rest of the states lies in shells that aren't named, such as most elements' outer s, or in no orbital, as between the atoms. Most metals' empty p shells aren't projected on, so their neighbours' counts and shares take in part of that weight.", "These states are calculated without spin–orbit coupling, which would split Au 5d."], "values": {"filled_shells": {"Ag 4d": {"electrons_per_atom": 9.8, "centre_eV": -5.01, "lower_mark_eV": -6.5, "upper_mark_eV": -3.5}, "Au 5d": {"electrons_per_atom": 9.7, "centre_eV": -4.77, "lower_mark_eV": -6.4, "upper_mark_eV": -3.2}, "Ga 4s": {"electrons_per_atom": 1.5, "centre_eV": -6.45, "lower_mark_eV": -9.2, "upper_mark_eV": -1.1}, "Ga 4p": {"electrons_per_atom": 2.5, "centre_eV": -3.93, "lower_mark_eV": -7.1, "upper_mark_eV": -0.6}}, "states_at_the_fermi_level_per_eV_per_atom": 0.25, "mean_states_per_eV_per_atom_in_ranges_from_the_fermi_level": {"−1.5 to 0 eV": 0.28, "−0.3 to 0 eV": 0.24, "0 to 0.3 eV": 0.25, "0 to 1.5 eV": 0.27}, "shares_at_the_fermi_level_percent": {"Ga 4p": 37, "Ga 4s": 10, "Au 5d": 9, "Ag 4d": 9, "the rest": 35}, "states_at_the_fermi_level_per_eV_per_atom_of_its_element": {"Ag 4d": 0.049, "Au 5d": 0.071, "Ga 4s": 0.12, "Ga 4p": 0.42}}, "structure": {"cell": {"a": 9.48, "b": 4.198, "c": 8.554, "beta": 115.85}, "sites": [["Ag", "4i", 0.0153, 0, 0.6711], ["Ag", "4i", 0.3402, 0, 0.0982], ["Au", "2a", 0, 0, 0], ["Au", "4i", 0.3256, 0, 0.4369], ["Ga", "4i", 0.3345, 0, 0.7665]], "relaxed_in": "r²SCAN", "starting_structure": "a calculated one from the Alexandria database"}, "ground_state": {"method": "r²SCAN", "program": "our DFT code", "energy_above_hull_meV_per_atom": 56, "magnetic_order": "none"}, "notes_on_the_results": {"notes": ["Within 1.5 eV of the Fermi level the density of states, per eV and atom and averaged over about 0.1 eV, is highest (0.32) at −0.95 eV. Within 1.5 eV of the Fermi level it is lowest (0.24) at −0.20 eV."]}, "run_times": {"this_property": ["Our DFT code, r²SCAN single point with density of states (9 atoms, 10×10×10 k-mesh, 18×18×18 k-mesh for the density of states): 96 s on 16 vCPUs (AMD EPYC)."]}}